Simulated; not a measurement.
{"formula": "Sc2TiZn6", "space_group": "P6/mmm", "property": "Bader charges", "method": {"name": "r²SCAN, with Bader's analysis of the density", "program": "our DFT code", "known_error": "In our tests on over 100 crystals, our DFT code's and VASP's mean charges of an element differed by 0.01 e in the median, and by about 0.3 e at most, in perchlorates, where our DFT code's match a calculation with all the electrons."}, "notes": ["A Bader charge is not an oxidation state: in a salt it's usually smaller, and in an alloy it also counts how the atoms share the space.", "Our own script averages the atoms' charges, and gives any maximum of the density on a bond between two like atoms of a non-metal or metalloid to those atoms.", "Electrons between the atoms, as in an electride, count as an atom's unless the density has a maximum there.", "The remaining notes are on the crystal's structure and ground state.", "r²SCAN can give a metal moments that are too large, or that the real one lacks, and can choose the wrong order."], "values": {"mean_charges_e": {"Sc": 1.49, "Ti": 1.23, "Zn": -0.7}, "mean_basin_volumes_Å3": {"Sc": 11.6, "Ti": 12.5, "Zn": 18.5}}, "structure": {"cell": {"a": 7.432, "c": 3.072}, "sites": [["Sc", "2c", "1/3", "2/3", 0], ["Ti", "1a", 0, 0, 0], ["Zn", "6k", 0.3297, 0, 0.5]], "relaxed_in": "r²SCAN", "starting_structure": "a calculated one from the Alexandria database"}, "ground_state": {"method": "r²SCAN", "program": "our DFT code", "energy_above_hull_meV_per_atom": 30, "magnetic_order": "ferromagnetic"}, "run_times": {"this_property": ["Our DFT code, r²SCAN single point with Bader charges (9 atoms, 768 k-points, spin-polarised): 92 s on 4 vCPUs (AMD EPYC)."]}}